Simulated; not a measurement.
{"formula": "SrLa3Bi4", "space_group": "P2/c", "property": "relaxed structure and formation energy", "method": {"name": "r²SCAN+rVV10", "program": "our DFT code"}, "notes": ["A learned potential took the relaxation's first steps, and DFT finished it. No distortion of lower symmetry was looked for, except any that an order of spins or orbitals brings, so the crystal may be unstable against one.", "The hull is built from a list of measured and predicted phases of these elements, in the same method. Most of those were relaxed by a learned potential and then loosely by DFT, which in a few left the potential's cell as it was.", "Without spin–orbit coupling, which lowers free atoms of Tl, Pb, Bi and Po, the cohesive energy is too high.", "The states at the Fermi level are averaged over about 0.1 eV.", "A label such as La1 counts that element's sites, in the structure's order.", "Our list of phases has no other structure of this formula, so none was compared."], "structure": {"cell": {"a": 8.159, "b": 9.433, "c": 8.157, "beta": 109.55}, "sites": [["Sr", "2e", 0, 0.124, 0.25], ["La", "2e", 0, 0.6263, 0.25], ["La", "2f", 0.5, 0.3742, 0.25], ["La", "2f", 0.5, 0.8762, 0.25], ["Bi", "4g", 0.2517, 0.3789, 0.5039], ["Bi", "4g", 0.2578, 0.1292, 0.9988]], "relaxed_in": "r²SCAN+rVV10", "before_relaxation": {"source": "a calculated one from the Alexandria database", "space_group": "P2/c", "cell": {"a": 8.211, "b": 9.493, "c": 8.205, "beta": 109.59}, "sites": [["Sr", "2e", 0, 0.1242, 0.25], ["La", "2e", 0, 0.6263, 0.25], ["La", "2f", 0.5, 0.3742, 0.25], ["La", "2f", 0.5, 0.8761, 0.25], ["Bi", "4g", 0.2522, 0.3795, 0.5044], ["Bi", "4g", 0.2587, 0.1297, 0.9988]]}}, "values": {"formation_energy_eV_per_atom": -1.18, "energy_above_hull_meV_per_atom": 54, "cohesive_energy_eV_per_atom": 4.28, "band_gap_eV": 0.0, "states_at_fermi_level_per_eV_per_atom": 0.59, "unenhanced_sommerfeld_coefficient_mJ_per_K2_per_mol_of_atoms": 1.38, "density_g_per_cm3": 7.52, "volume_Å3_per_atom": 36.97, "magnetic_order": "none", "formation_energy_with_spin_orbit_eV_per_atom": -1.206, "band_gap_with_spin_orbit_eV": 0.0, "states_at_fermi_level_with_spin_orbit_per_eV_per_atom": 0.46, "dimensions_of_bonding": 3, "is_polar": false, "nearest_neighbours_Å": {"La–Bi": 3.27, "Sr–Bi": 3.37}, "neighbours": {"Sr": "6 Bi (2 at 3.37, 2 at 3.38 and 2 at 3.39 Å) [octahedron]", "La1": "6 Bi (4 at 3.32 and 2 at 3.33 Å) [octahedron]", "La2": "6 Bi (2 at 3.28, 2 at 3.29 and 2 at 3.35 Å) [octahedron]", "La3": "6 Bi (2 at 3.27, 2 at 3.33 and 2 at 3.35 Å) [octahedron]", "Bi1": "5 La at 3.29 to 3.35 Å and 1 Sr at 3.38 Å", "Bi2": "4 La at 3.27 to 3.33 Å and 2 Sr at 3.37 and 3.39 Å"}, "lowest_mixture_of_other_formulas": [{"formula": "LaBi", "space_group": "Fm-3m", "share_of_atoms": 0.75, "formation_energy_eV_per_atom": -1.305, "structure_is_from": "the Materials Project"}, {"formula": "Sr11Bi10", "space_group": "I4/mmm", "share_of_atoms": 0.202, "formation_energy_eV_per_atom": -1.06, "structure_is_from": "the Materials Project"}, {"formula": "Sr2Bi3", "space_group": "Pnna", "share_of_atoms": 0.048, "formation_energy_eV_per_atom": -0.855, "structure_is_from": "the Materials Project"}], "energy_above_that_mixture_meV_per_atom": 54}, "notes_on_the_results": {"notes": ["The values with spin–orbit coupling rest on a further run, with no atom moved. All the others leave it out. In our tests on six compounds, our DFT code and VASP differed by 0.01 eV per atom on average in the coupling's effect on the formation energy. The coupling's change in the states at the Fermi level is only rough, above all near a band's edge, since its tetrahedra aren't corrected for the bands' curvature.", "The formation energy is relative to fcc Sr (ferromagnetic in r²SCAN+rVV10, unlike the real metal; the moments lower that metal by about 8 meV per Sr atom), double hcp La and rhombohedral Bi.", "No lower state came from starting with parallel spins."], "on_the_method": {"known_error": "On compounds with a large volume per atom in our tests, it missed measured formation enthalpies by 0.06 eV per atom and volumes by 1.7% on average. Its competing phases and elements may have used any of our builds. Put on one zero, their energies agreed within 0.13 meV per atom in nine of ten, but about one magnetic run in fifty ended in another state."}}, "run_times": {"relaxation_and_ground_state": ["The learned potential PET-MAD, first guess at the structure, which DFT may not use (16 atoms): 18 s on 4 vCPUs (AMD EPYC).", "Our DFT code, r²SCAN+rVV10 single point (16 atoms, 16 k-points, spin-polarised): 46 s on 4 vCPUs (Intel Xeon).", "Our DFT code, r²SCAN+rVV10 single point, 3 runs (16 atoms, 60 k-points, light settings): from 9 s to 31 s (spin-polarised) on 16 vCPUs, summing to 51 s.", "Our DFT code, r²SCAN+rVV10 relaxation, 2 runs (16 atoms): 25 s (60 k-points, 5 steps) and 35 s (144 k-points, 4 steps) on 16 vCPUs (AMD EPYC).", "Our DFT code, r²SCAN+rVV10 single point with band energies (16 atoms, 72 k-points, bands at 120 k-points): 35 s on 16 vCPUs (AMD EPYC).", "Our DFT code, r²SCAN+rVV10 single point with density of states (16 atoms, 36 k-points, 288-point k-mesh for the density of states): 28 s on 16 vCPUs (Intel Xeon).", "Our DFT code, r²SCAN+rVV10+SOC single point with density of states (16 atoms, 36 k-points, 288-point k-mesh for the density of states): 85 s on 16 vCPUs (Intel Xeon).", "Together these used 73 vCPU-minutes."]}}